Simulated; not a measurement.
{"step": "WO2(C2H5)Cl* + H* → WO2Cl* + C2H6*", "face": "W(110)", "about": "Part of a network of reactions for the thermal atomic layer deposition of W on itself. The slab was cut from the crystal at rev-vdW-DF2's lattice (a = 3.172 Å), and is 6.7 Å thick, with its lowest 50% of atoms held. In rev-vdW-DF2's tests of this slab with Cl, CO and an adatom, a finer k-mesh than the energies' moved an energy of adsorption by up to 0.04 eV (2.1%), a wider cell (where the site was the same) by 0.010 eV (0.5%), and more held layers by 0.02 eV (0.8%), where the percentages are of those energies' mean size.", "method": "Plane-wave PAW DFT in our DFT code. rev-vdW-DF2 made the structures and vibrations, from starts that learned potentials proposed, and r²SCAN+rVV10, optB88-vdW and RPBE are single points on those structures. optB88-vdW is close kin to rev-vdW-DF2, so their agreement shows little, and RPBE has no dispersion, so it binds large fragments too weakly. A star marks what is adsorbed. Each fragment is alone in its cell on a clean face, where a film that grows is crowded and rough. Energies are electronic, with no zero-point energy unless they say so. The slab is W64, with its lowest 32 atoms held, in a cell of 1.14 nm² by 25 Å, with a dipole correction. Its k-mesh is 3×3 for structures and 3×3 for energies, which are extrapolated from a Gaussian smearing of 0.2 eV. Each energy had a search for lower electronic states. rev-vdW-DF2's also tested for a magnet, and the other methods have spin only where it found one. Wavenumbers are with the slab held still, so by the reduced mass the stretch of a bond to one of its atoms is too low, by up to about half where that atom is much the lighter. Reactants and products are each at their lowest found, and apart, from runs that aren't among those timed here. Atoms count as bonded within 1.22 times the sum of their covalent radii plus 0.1 Å, and hollows of different stacking aren't told apart.", "search": "The learned potential PET-MAD began 18 scans and 40 guesses with the bonds half made, and refined the lowest, which it also tried at 24 other places. Another learned potential climbed from 32 copies of the lowest tops. DFT tried 3 of the lowest paths, and a lower one may exist. Moves between sites and conformers are taken to be faster than the step. One calculator jumped between all these structures, which is the likely cause of any warning on its trajectory's energy.", "known_errors": ["Against 15 barriers of small molecules on Ru, Rh, Ir and NiAl, derived from measurements (three are those of functionals that match molecular beams, one of them RPBE), the mean absolute error was 0.41 eV (46% of the mean size) in rev-vdW-DF2, 0.50 (55%) in r²SCAN+rVV10, 0.35 (39%) in optB88-vdW and 0.16 (18%) in RPBE. On average rev-vdW-DF2 put the 7 from the gas 0.56 eV (77%) too low, the 5 splittings on the surface 0.29 eV (31%) too low and the 3 recombinations 0.28 eV (22%) too high. In rev-vdW-DF2, 29 differences between them of over 0.2 eV (0.87 on average) were 58% off, and 86% had the right sign. So rev-vdW-DF2 missed our pass mark (0.2 eV and 25%, with differences under 50% off and 85% right in sign). RPBE met it. Trends between faces are barely tested. No measured case had a halogen, a precursor or a large ligand, or was on Mo or a silicide.", "In all 26 whole reactions that were checked against tabulated enthalpies (of metal halides, carbonyls and RuO₄), all four methods put the way from the gaseous precursor to the film too far uphill, by a mean 1.6 to 1.9 eV a molecule (47% to 57% of the mean size). Their spread doesn't show this error, and how it's shared among the steps is unknown.", "A random 162 steps were searched again on PET-MAD alone, about three times as hard and from another seed. In rev-vdW-DF2 its top was over 0.1 eV lower (about 14% of a typical barrier) in 24, and that much higher in 11. Only 10 of the lower ones were converged saddles that lead to the products, and those were at most 0.5 eV lower.", "As a test of the program alone, VASP made r²SCAN+rVV10 single points on the same structures for 1099 steps of smaller fragments without spin. Its barriers differed from our DFT code's by a mean 0.004 eV (0.6% of their mean size), and by at most 0.03."], "outcome": "The top is a saddle that was converged on DFT's forces, with a negative curvature along its mode. DFT relaxations from its two sides gave the structures before and after it. Those could stop at 0.05 eV/Å, so either may be a shelf and no true minimum.", "top_above_the_reactants_eV": {"rev-vdW-DF2": 1.54, "r²SCAN+rVV10": 1.64, "optB88-vdW": 1.6, "RPBE": 1.79, "range": "0.25 eV, 15% of their mean size (0.10 eV without RPBE)"}, "reaction_energy_eV": {"rev-vdW-DF2": 0.29, "r²SCAN+rVV10": 0.4, "optB88-vdW": 0.25, "RPBE": 0.18, "range": "0.22 eV, 79% of their mean size (0.15 eV without RPBE)", "signs": "agree"}, "rates": {"about": "By transition-state theory, at kT/h over the highest in free energy of the top and the two sides, with no tunnelling, diffusion or count of equivalent paths. Where two fragments meet, a constant is per site, and is to be multiplied by both coverages. The adsorbate's atoms vibrate harmonically on a rigid slab, with imaginary modes and those under 50 cm⁻¹ raised to that, which understates the entropy of what is loosely bound.", "°C": [200, 300, 400], "forward": {"rev-vdW-DF2_zero_point_change_to_the_top_eV": -0.03, "rev-vdW-DF2_prefactor_over_the_top_at_300_°C_per_s": "1.6e+13", "log10_rate_constant_per_s": {"rev-vdW-DF2": [-3.0, -0.1, 1.9], "r²SCAN+rVV10": [-4.0, -0.9, 1.2], "optB88-vdW": [-3.5, -0.6, 1.5], "RPBE": [-5.6, -2.3, 0.1], "range": [2.6, 2.2, 1.8], "range_without_RPBE": [1.0, 0.8, 0.7]}}, "backward": {"rev-vdW-DF2_zero_point_change_to_the_top_eV": -0.12, "rev-vdW-DF2_prefactor_over_the_top_at_300_°C_per_s": "2.9e+11", "log10_rate_constant_per_s": {"rev-vdW-DF2": [-0.7, 1.4, 2.9], "r²SCAN+rVV10": [-0.5, 1.6, 3.1], "optB88-vdW": [-1.7, 0.6, 2.2], "RPBE": [-4.5, -1.7, 0.3], "range": [4.0, 3.3, 2.8], "range_without_RPBE": [1.2, 1.0, 0.9]}}}, "in_rev-vdW-DF2": {"apart": {"WO2(C2H5)Cl*": "W to 4 W; Cl to 1 W; O to 1 W (×2)", "H*": "H to 3 W", "WO2Cl*": "W to 4 W; O to 1 W; O to 3 W", "C2H6*": "no bond to the slab"}, "along_the_path": {"before": {"eV_against_the_top_on_the_structures_mesh": -0.62, "parting_W1–C2_Å": 2.16, "forming_C2–H12_Å": 2.43, "bonded": "W to 4 W; O to 3 W (×2); H to 2 W"}, "top": {"eV_against_the_top_on_the_structures_mesh": 0.0, "parting_W1–C2_Å": 2.35, "forming_C2–H12_Å": 1.56, "bonded": "W to 4 W; O to 3 W; O to 2 W; H to 1 W"}, "after": {"eV_against_the_top_on_the_structures_mesh": -0.92, "parting_W1–C2_Å": 4.01, "forming_C2–H12_Å": 1.1, "bonded": "W to 4 W; O to 3 W; O to 2 W"}}, "at_the_top": {"bonds_to_the_slab_Å": {"W1–W(s)": [2.65, 2.66, 2.78, 3.27], "O10–W(s)": [2.11, 2.18, 2.2], "O11–W(s)": [2.09, 2.22], "H12–W(s)": [2.11]}, "own_bonds_Å": {"W1–C2": 2.35, "C2–C5": 1.51, "W1–Cl9": 2.32, "W1–O10": 2.12, "W1–O11": 1.96, "W1–H12": 1.83}, "bader_charge_e": -1.64, "bader_charges_e": {"W1": 1.39, "C2": -0.23, "C5": 0.03, "Cl9": -0.54, "O10": -1.13, "O11": -1.09}, "work_function_eV": {"clean": 5.02, "with_it": 4.81}, "d_band_centre_of_the_bonded_atoms_when_clean_eV": 0.0, "largest_move_of_a_slab_atom_Å": 0.12, "wavenumbers_cm-1": "890i 35 60 60 67 79 112 146 167 214 259 274 316 341 367 382 408 439 519 689 807 884 978 1040 1136 1199 1358 1381 1427 1430 1562 2895 2914 2960 2967 3012", "structure_Å": "W1 0.00 0.00 2.06; C2 -1.85 -0.36 3.47; H3 -2.76 0.22 3.29; H4 -1.26 0.19 4.24; C5 -2.12 -1.79 3.86; H6 -1.19 -2.33 4.12; H7 -2.80 -1.85 4.71; H8 -2.60 -2.34 3.02; Cl9 1.51 -0.42 3.77; O10 0.09 -2.01 1.40; O11 -0.75 1.77 1.70; H12 -1.77 -0.42 1.92; W(s) -1.26 -1.06 -0.03; W(s) -2.09 1.59 0.11; W(s) 1.59 -1.10 0.07; W(s) 0.71 1.57 0.04; W(s) -0.24 -3.62 0.08"}}, "run_times": ["a search for a fragment's poses with the learned potential PET-MAD (75 atoms): 658 s on 16 vCPUs (AMD EPYC).", "a search for a step's saddles with the learned potential PET-MAD (76 atoms): 1,442 s on 16 vCPUs (AMD EPYC).", "rev-vdW-DF2 search for a saddle and its ends in our DFT code, with the learned potential PET-MAD choosing the steps, 2 runs (76 atoms): 1,048 to 4,738 s each on 16 vCPUs (AMD EPYC, Intel Xeon).", "rev-vdW-DF2 relaxation of a slab in our DFT code (64 atoms): 78 s on 16 vCPUs (Intel Xeon).", "rev-vdW-DF2 single point on a slab in our DFT code, with a search for lower electronic states, 3 runs (64 to 76 atoms): 122 to 1,039 s each on 16 vCPUs (AMD EPYC, Intel Xeon).", "r²SCAN+rVV10 single point on a slab in our DFT code, with a search for lower electronic states, 2 runs (64 to 76 atoms): 144 to 151 s each on 16 vCPUs (AMD EPYC).", "optB88-vdW single point on a slab in our DFT code, with a search for lower electronic states, 2 runs (64 to 76 atoms): 45 to 64 s each on 16 vCPUs (AMD EPYC).", "RPBE single point on a slab in our DFT code, with a search for lower electronic states, 2 runs (64 to 76 atoms): 29 to 62 s each on 16 vCPUs (AMD EPYC).", "searches for saddles and their ends with a learned potential, and not DFT (76 atoms): 22 s on one shared H100.", "rev-vdW-DF2 force constants of an adsorbate by finite differences in our DFT code, 2 runs (76 atoms): 1,373 to 2,232 s each on 16 vCPUs (Intel Xeon)."]}